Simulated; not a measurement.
{"property": "XPS core-level shifts at a defect", "host": "fluorite CaF₂", "formula": "CaF2", "space_group": "Fm-3m", "defect": "Y on a site of Ca next to an interstitial F", "symbol": "Y_Ca–F_i(0)", "charge": 0, "series": ["Core-level shifts of Y in fluorite CaF₂", "Core-level shifts of the host's atoms around a guest on a site of Ca next to an interstitial F in fluorite CaF₂"], "method": "Every value is calculated by DFT, and not measured, in the plane-wave PAW program VASP 6.6.1. The cell has 120 sites, on a lattice from r²SCAN in our DFT code, with one mean-value k-point, a cutoff of 410 eV and the PAW files Ca_sv, F and Y_sv. The start is the lowest state of this charge in an earlier search of many sites, shapes and spins, in r²SCAN and HSE06. Its relaxation is in the meta-GGA r²SCAN, as a closed shell. That state's bonds, charges and core levels are used to choose at most three atoms, within 5.5 Å of the defect. On that structure, r²SCAN, the screened hybrid HSE06 and the GGA PBEsol give each one's binding energy as the difference of two total energies (ΔSCF), without and with a whole core hole. Its electron leaves the cell, the valence electrons relax, and the atoms and the other core electrons are held. The hole has no spin, and there is no spin–orbit coupling. Such an energy holds a constant of the PAW file, so only its shift is given, from a reference in the same supercell. Our own code aligns each cell with the perfect one by its far atoms' core levels, and takes out the potential of a charged defect's images, as Kumagai and Oba's point charges (Phys. Rev. B 89, 195205) in the crystal's calculated static permittivity. Bader charges are from critic2, with the smooth valence density summed in the whole density's basins, so they can differ from all-electron ones. The warm-ups start from neutral atoms' density, which in a charged cell draws a harmless warning from VASP's mixer (BRMIX).", "definitions": "A positive shift is to a higher binding energy. It's that between two peaks of one sample, with one Fermi level, in the limit of few defects. A defect that moves the Fermi level also moves all the peaks together, which isn't counted. A charged defect's own potential is counted, with no screening by free carriers or by a nearby defect of the other sign. The initial-state part is from the Kohn–Sham core level in the ground state, and the screening part is the rest, which is negative where the electrons screen the hole better than at the reference. The final state is the one that an SCF with a closed shell reached, and there are no satellites, widths or intensities. Few atoms lie beside a dilute defect, so a shift doesn't show that its peak could be seen. A small v is a vacancy.", "lab_check": "This method missed its lab check, whose mark was a mean miss of 25%. On 36 shifts of a host's atom with one or two known bonds changed, r²SCAN's mean miss was 0.63 eV, or 56% of the measured shifts' mean size (59% in HSE06 and 52% in PBEsol). Of the 34 that were measured at 0.3 eV or more, it gave 33 the right sign and 1 almost no shift, but it gave the smaller shift of Si–H in silicon the wrong sign. All are lines of O, C, Si, Ge or As, so no metal's line was checked, and none was measured at a lone defect in a bulk crystal. They are of the same bond at a surface, at an interface or in a film, where its strain, screening and charge differ. Our shift was too large in 13 of the 14 where our defect was charged (mostly O–H), and too small in 15 of the 22 where it was neutral. On 6 shifts between two forms of a guest, mostly in heavily doped or implanted samples, r²SCAN's mean miss was 2.55 eV (89%), with every sign right. Most of that miss is from two shifts in SiO₂ between forms of opposite charge, which it made about 2.5 times too large.", "known_error": "In our tests in r²SCAN, a cell about twice as large moved 35 shifts at 16 charged defects by a mean 0.02 eV (1.5% of their mean size) and at most 0.08, and 12 shifts at 6 neutral ones by a mean 0.04 eV (6%) and at most 0.15, at a deep defect in silicon. A cutoff of 600 eV with harder PAW files for the light elements moved 20 shifts by a mean 0.01 eV (0.7%). Like atoms' core levels in the perfect cells differ by up to 0.04 eV, and mostly by under 0.01, so a shift of under 0.1 eV means little. Searching 61 defects again, with three times the random moves, found a lower state at 7 of their 183 stable charges (4%).", "notes": ["A list of an atom's neighbours stops at twelve or fourteen, and may skip mere contacts, so more atoms can lie within its range of lengths."], "lines": [{"line": "Y 3d", "atom": "Y2", "which": "the defect's own Y", "neighbours_in_r²SCAN": "9 F at 2.27 to 2.37 Å", "Bader_charge_in_r²SCAN_e": 2.4, "against": "the line of Y_Ca(+1) in the same crystal", "shift_eV": {"r²SCAN": -0.64, "HSE06": -0.64, "PBEsol": -0.64}, "agreement_between_methods": "The three methods agree on the sign. They span 0.00 eV, or 0% of their mean size.", "parts_in_r²SCAN_eV": {"initial_state": -0.54, "screening": -0.1}, "alignment_and_images_included_in_r²SCAN_eV": -0.44, "reference_sites_in_r²SCAN": [{"neighbours": "8 F at 2.27 to 2.28 Å", "Bader_charge_e": 2.4}]}, {"line": "F 1s", "atom": "F1", "which": "part of the defect itself, on no site of F's own or sharing one", "neighbours_in_r²SCAN": "1 Y at 2.37 Å, 8 F at 2.41 to 2.57 Å and 5 Ca at 2.64 to 2.82 Å", "Bader_charge_in_r²SCAN_e": -0.83, "against": "the line of F in the perfect crystal", "shift_eV": {"r²SCAN": -1.38, "HSE06": -1.42, "PBEsol": -1.31}, "agreement_between_methods": "The three methods agree on the sign. They span 0.11 eV, or 8% of their mean size.", "parts_in_r²SCAN_eV": {"initial_state": -1.18, "screening": -0.2}, "alignment_and_images_included_in_r²SCAN_eV": 0.06, "reference_sites_in_r²SCAN": [{"neighbours": "4 Ca at 2.35 Å", "Bader_charge_e": -0.85}]}, {"line": "F 1s", "atom": "F6", "which": "of the F at and around the defect, the one with the largest positive initial-state shift, which is on or near a site of its own, 2.3 Å from the nearest part of the defect", "neighbours_in_r²SCAN": "3 Ca at 2.26 to 2.41 Å, 1 Y at 2.28 Å and 1 F at 2.41 Å", "Bader_charge_in_r²SCAN_e": -0.83, "against": "the line of F in the perfect crystal", "shift_eV": {"r²SCAN": 0.36, "HSE06": 0.37, "PBEsol": 0.35}, "agreement_between_methods": "The three methods agree on the sign. They span 0.02 eV, or 6% of their mean size.", "parts_in_r²SCAN_eV": {"initial_state": 0.41, "screening": -0.05}, "alignment_and_images_included_in_r²SCAN_eV": 0.06, "reference_sites_in_r²SCAN": [{"neighbours": "4 Ca at 2.35 Å", "Bader_charge_e": -0.85}]}], "structure_in_r²SCAN": {"shape": "One F lies between the sites, with 1 Y at 2.37 Å, 8 F at 2.41 to 2.57 Å and 3 Ca at 2.64 to 2.65 Å. One Y lies on an 8-fold site of Ca, with 9 F at 2.27 to 2.37 Å. Those two atoms are 2.37 Å apart.", "largest_force_eV_per_Å": 0.03, "nearest_and_most_shifted_atoms": {"columns": "atom, x, y and z (Å from the defect's middle), Bader charge (e), and initial-state shift (eV; Ca 2p, F 1s and Y 3d) from its own site in the perfect crystal, or for one of the defect's own atoms from its reference", "rows": ["F1 -0.002 -0.002 -1.184 -0.83 -1.18", "Y2 0.002 0.003 1.184 +2.40 -0.54", "F3 1.432 -1.425 0.139 -0.83 +0.41", "F4 1.430 1.433 0.139 -0.83 +0.41", "F5 -1.426 1.433 0.138 -0.83 +0.41", "F6 -1.429 -1.427 0.140 -0.83 +0.41", "F7 -1.302 1.302 2.671 -0.84 +0.28", "F8 1.311 -1.301 2.671 -0.84 +0.27", "F9 -1.299 -1.308 2.673 -0.84 +0.26", "F10 1.309 1.311 2.671 -0.84 +0.27", "F11 -1.417 1.426 -2.786 -0.84 -0.06", "F12 1.430 -1.423 -2.778 -0.84 -0.07", "F13 -1.422 -1.425 -2.788 -0.84 -0.08", "F14 1.428 1.427 -2.778 -0.84 -0.07", "Ca15 -2.634 0.001 -1.388 +1.70 +0.19", "Ca16 -0.001 -2.638 -1.384 +1.70 +0.19"]}, "references": {"Y_Ca(+1)": "One Y lies on an 8-fold site of Ca, with 8 F at 2.27 to 2.28 Å."}, "primitive_cell_Å": ["2.7193 -2.7193 0.0000", "-2.7193 0.0000 -2.7193", "2.7193 2.7193 0.0000"], "supercell_matrix": [[-4, -3, -1], [-2, 2, 1], [-2, -3, -4]], "nearest_image_Å": 12.8}, "run_times": ["r²SCAN relaxation in VASP, with core levels and a triplet's single point, 2 runs (120 to 121 atoms): 486 to 825 s each on 16 vCPUs (AMD EPYC, Intel Xeon).", "r²SCAN relaxation of the perfect cell in VASP, with core levels (120 atoms): 213 s on 16 vCPUs (AMD EPYC).", "r²SCAN single point in VASP, and its Bader charges in critic2, 3 runs (120 to 121 atoms): 183 to 225 s each on 16 vCPUs (AMD EPYC, Intel Xeon).", "r²SCAN single points without a core hole and with each, in VASP, from a semilocal warm-up, 3 runs (120 to 121 atoms): 444 to 874 s each on 16 vCPUs (AMD EPYC).", "HSE06 single point without a core hole, in VASP, from a semilocal warm-up, 3 runs (120 to 121 atoms): 667 to 1,107 s each on 16 vCPUs (AMD EPYC, Intel Xeon).", "HSE06 single point with a core hole, in VASP, from a semilocal warm-up, 5 runs (120 to 121 atoms): 835 to 1,341 s each on 16 vCPUs (AMD EPYC, Intel Xeon).", "PBEsol single points without a core hole and with each, in VASP, from a semilocal warm-up, 3 runs (120 to 121 atoms): 162 to 711 s each on 16 vCPUs (AMD EPYC, Intel Xeon).", "PBEsol single point without a core hole, in VASP, from a semilocal warm-up (120 atoms): 163 s on 16 vCPUs (AMD EPYC)."]}